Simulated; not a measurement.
{"formula": "Sr2FeMoO6", "space_group": "P2_1/c", "property": "magnetocrystalline anisotropy and orbital moments", "method": {"name": "r²SCAN with spin–orbit coupling, by second variation with a local stand-in for r²SCAN's exchange–correlation kernel in the spins' response", "program": "dft", "known_error": "On insulators with first-row d³ or high-spin d⁵ ions in our tests, it missed the measured anisotropy by up to 0.35 meV per magnetic atom."}, "notes": ["The finest k-mesh has 1,280 points, with 139 empty bands and a smearing of 0.1 eV.", "An element's sites are numbered as they come in the structure.", "The remaining notes are on the crystal's structure and ground state.", "The gap in r²SCAN+U may be too narrow, but a U on Mo or W can also open a gap in a crystal that is really a metal.", "r²SCAN+U can choose the wrong magnetic order, or give one to a crystal that really has none."], "caution": "Some of these results are doubtful; see the notes after them.", "values": {"anisotropy_constant_MJ_per_m3": null}, "structure": {"cell": {"a": 5.588, "b": 5.571, "c": 9.708, "beta": 125.25}, "sites": [["Sr", "4e", 0.25, 0.0108, 0.7507], ["Fe", "2a", 0, 0, 0], ["Mo", "2d", 0.5, 0, 0.5], ["O", "4e", 0.2212, 0.2226, 0.4786], ["O", "4e", 0.2448, 0.7311, 0.4763], ["O", "4e", 0.2951, 0.0046, 0.2512]], "relaxed_in": "r²SCAN+U (U = 2.5 eV on Fe and 2.7 eV on Mo)", "starting_structure": "a calculated one from the Alexandria database"}, "ground_state": {"method": "r²SCAN+U", "program": "dft", "energy_above_hull_meV_per_atom": 0, "magnetic_order": "ferrimagnetic"}, "notes_on_the_results": {"notes": ["None of the figures below is given as a value, since r²SCAN loses the gap that the crystal has in its ground state.", "Spin–orbit coupling is added to the collinear state by second variation. In r²SCAN the spin moments within atomic spheres are Fe 3.73, Mo −0.30, O1 0.08, O2 0.09, O3 0.09 μB. This calculation leaves out the U, so its moments and gap differ from the ground state's. The net spin moment gives μ₀M = 0.38 T. The magnetic atoms are taken to be those of Fe and Mo.", "The easiest direction comes out as [1 0 0.05]. Spins along b cost 0.0346 meV per magnetic atom more, and along [0.89 0 1], the hardest, 0.1007. The barrier between the first two is K = 0.090 MJ/m³, to within about 0.026 from the k-points and their smearing.", "Orbital moments within atomic spheres, in second variation, with the spins along [1 0 0.05] and then along b, and positive where parallel to the atom's spin: Fe 0.033 and 0.033; Mo −0.035 and −0.033 μB.", "In the calculated order, spins are opposed in all of the Fe–Mo pairs at 3.95 Å and in all at 3.96 Å. The real crystal's pattern can be another."]}, "run_times": {"this_property": ["r²SCAN single point with force-theorem magnetic anisotropy, 3 runs (20 atoms, spin-polarised): from 43 s (75 k-points) to 4.5 min (160 k-points, 1,280-point k-mesh for the non-self-consistent bands) on 16 vCPUs (AMD EPYC), summing to 6.4 min.", "pymatgen, Ewald sums of magnetic dipoles: 1 s on 4 vCPUs (AMD EPYC).", "Together these used 1.7 vCPU-hours."]}}